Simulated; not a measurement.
{"formula": "SrCoPdGe2", "space_group": "I-4m2", "property": "plasma frequency and Fermi velocity", "method": {"name": "r²SCAN", "program": "The DFT code and BoltzTraP2 26.3.1", "known_error": "In our tests on 28 metals, its plasma frequencies missed the measured ones by 13% in the median and were mostly too high, most of all in the magnets Fe and FeSn, at 1.7 and 2.6 times the measured."}, "notes": ["BoltzTraP2 interpolated the bands from 480 irreducible k-points. The sums over the Fermi surface are at 300 K, without spin–orbit coupling. The plasma frequency is Drude's, unscreened. All electrons are taken to have one mean free path λ, which isn't calculated. Correlations that make electrons heavier are left out.", "These are the figures of the magnetic order that is given, and can change much with that order.", "The remaining notes are on the crystal's structure and ground state.", "r²SCAN puts the magnetic metals Cr, Fe and Co too low in energy beside many of their compounds, so one that has been made can seem unstable, most of all where that element is among its competing phases.", "r²SCAN can give a metal moments that are too large, or that the real one lacks, and can choose the wrong order."], "structure": {"cell": {"a": 4.25, "c": 10.505}, "sites": [["Sr", "2a", 0, 0, 0], ["Co", "2c", 0, 0.5, 0.25], ["Pd", "2d", 0, 0.5, 0.75], ["Ge", "4e", 0, 0, 0.3665]], "relaxed_in": "r²SCAN", "starting_structure": "a calculated one from the Alexandria database"}, "values": {"plasma_frequency_eV": 3.22, "rms_fermi_velocity_1e5_m_per_s": 4.53, "resistivity_times_mean_free_path_1e-16_ohm_m2": 22.4, "lowest_plasma_frequency_eV": 3.05, "highest_plasma_frequency_eV": 3.3, "resistivity_times_mean_free_path_along_best_axis_1e-16_ohm_m2": 21.1, "resistivity_times_mean_free_path_along_worst_axis_1e-16_ohm_m2": 25.6}, "ground_state": {"method": "r²SCAN", "program": "dft", "energy_above_hull_meV_per_atom": 26, "magnetic_order": "antiferromagnetic"}, "notes_on_the_results": {"notes": ["The plasma frequency is 3.30 eV in the ab plane and 3.05 along c, with a root mean square of 3.22. On their own k-mesh, these sums have 0.37 states per eV and atom at the Fermi level.", "The resistivity times λ is 21.1 × 10⁻¹⁶ Ω m² in the ab plane and 25.6 along c, with a harmonic mean of 22.4."]}, "run_times": {"this_property": ["r²SCAN single point with band energies, 5 runs (10 atoms, 448 k-points, spin-polarised): from 29 s (bands at 84 k-points) to 71 s (bands at 320 k-points) on 16 vCPUs (AMD EPYC), summing to 4.2 min.", "BoltzTraP2, band interpolation and Boltzmann transport, 3 runs (10 atoms): from 4 s (10 bands, 84 irreducible k-points) to 5 s (12 bands, 207 irreducible k-points) on 4 vCPUs (AMD EPYC), summing to 13 s.", "Together these used 68 vCPU-minutes."]}}